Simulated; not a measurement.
{"property": "core-level binding energies and their shifts (XPS)", "surface": "hydroxylated α-Al₂O₃(0001), with 15.3 bridging OH per nm²", "species": "What this step leaves on the surface.", "step": "First ligand exchange, on hydroxylated α-Al₂O₃(0001), with 15.3 bridging OH per nm²: Hf(OtBu)₄ binds at O–H and loses OtBu as tBuOH", "equation": "O–H* + Hf(OtBu)₄ → O–Hf(OtBu)₃* + tBuOH", "notation": "A star marks what is bound to the surface. OtBu is tert-butoxo.", "molecules": ["Hf(OtBu)₄, tetrakis(tert-butoxo)hafnium", "tBuOH, tert-butanol"], "structure_from": "r²SCAN+rVV10 in our DFT code relaxed it, after a search with a learned potential. In that functional the step's energy is -1.93 eV, where a negative one is downhill. That doesn't show that the step occurs, and the product may have lower forms.", "series": ["Core levels after a step on several surfaces: Hf(OtBu)₄ binds at X–H and loses OtBu as tBuOH, changing the surface", "Core levels after a step on hydroxylated α-Al₂O₃(0001), with 15.3 bridging OH per nm²: M(OtBu)₄ binds at O–H and loses OtBu as tBuOH, changing the central atom M", "Core levels after a step on hydroxylated α-Al₂O₃(0001), with 15.3 bridging OH per nm²: HfL₄ binds at O–H and loses L as HL, changing the ligand L"], "slab": "The slab was cut from the bulk crystal, with 4 Al–O₃–Al layers, of which the lowest is held. Each outer Al was replaced by three H. Its back is bare and relaxed. Here its cell has 49 Al, 87 O, 47 H, Hf and 12 C in all, on 1.37 nm², which makes 0.73 of the added species per nm².", "definition": "A binding energy is the energy that takes one electron out of that atom's core shell, with the other electrons relaxed and the nuclei held, as in the main line of an X-ray photoelectron spectrum (XPS). It counts from the clean face's vacuum level, with the substrate's own lines held where they are on the clean face, as spectra are aligned in practice. A measured spectrum counts from the sample's Fermi level, and so lies several eV lower, so it's the distances between the lines here, the substrate's included, that compare with one. A shift is this line less the other, so that a positive one is a higher binding energy. Its initial-state part is the change in the depth of the shell's Kohn–Sham level without a hole, and its final-state part is the rest, which is negative where the hole is better screened. Satellites, multiplets and vibrations are left out.", "method": "Plane-wave PAW DFT in VASP 6.6.1, in r²SCAN, HSE06 and PBEsol, all on that one structure, with a cutoff of 450 eV, real-space projectors, Gaussian smearing of 0.05 eV, the Γ point, and the Coulomb kernel cut off across the vacuum. The PAW files are Al_GW, O, H, Hf_sv_GW and C. Each energy is the difference of two self-consistent total energies, with and without the hole (ΔSCF). The hole is spherical and has no spin, and the rest of the core is frozen. The runs have no spin. The electron leaves the slab. Our own classical correction turns the thin slab, with a hole in every cell, into a thick solid with one hole. It treats the hole as a charge in a layered dielectric (after Komsa and Pasquarello, Phys. Rev. Lett. 110, 095505, 2013), whose permittivity is the slab's own answer to a field in r²SCAN. With a hole the bands' fillings are held, with few or no empty bands, so VASP's warnings of too few bands and of their order are expected. The energy is minimised until a step gains under 3 meV, or for at most 16 steps (twice, if those still gain over 30), in PBEsol from the ground state's orbitals, and then in each other functional from the last one's. That aims at the state which grows out of the ground state, though where the hole pulls an empty level down, electrons can drift into it. Charges are Bader's, from critic2, and count the hole's own. They're only a rough guide to a shift, since a hole makes its atom's basin swell, and the border between two atoms of one element moves easily. So a species' gain of Bader electrons overstates what the hole draws from the slab, most of all where its atom is bonded to the surface. A bond here is a distance within about 0.4 Å of the sum of two covalent radii.", "scale": "The calculation gives only differences, so each functional is made to match one measured line of each element, which no shift depends on: Hf 4f7/2 at 14.2 eV from the Fermi level in hafnium (as given by the X-Ray Data Booklet), with HSE06 made to match r²SCAN on HfCl4 gas instead; O 1s at 539.9 eV in H2O gas (as given by Ozaki et al., 2016); C 1s at 290.84 eV in CH4 gas (as given by Wang and Chong, 2025); Al 2p3/2 at 72.7 eV from the Fermi level in aluminium (as given by Preobrajenski et al., 2021), with HSE06 made to match r²SCAN on AlCl3 gas instead. ", "known_errors": "Our lab check was on OH, water and small molecules on oxides, half of them on TiO₂. r²SCAN missed 14 measured shifts between two lines of one element in one sample by 0.30 eV on average, or 11% of their mean size (HSE06 by 0.31 eV and PBEsol by 0.29 eV), and by 1.1 at most, and had the right sign in 14 of the 14 of 0.2 eV or more. It missed 4 distances between lines of unlike elements by 0.34 eV on average, or 0.16% (HSE06 by 0.26 eV and PBEsol by 0.53 eV), and by 0.5 at most. That met our own marks. It had no case like this one, with such a species on this sort of substrate, so these values' errors may be larger. A transition metal's own line in a compound is less sure: r²SCAN missed 6 measured shifts of Ti, Cr, Fe and Co between gases by 0.45 eV on average, or 18% (HSE06 by 0.30 eV). The scale of Hf and Al is set in a metallic crystal, and carries over to other materials less well. On such scales r²SCAN's binding energies of gases were off from measurements by -0.1 to +0.1 eV for Sn, -1.2 to -0.3 eV for Ti, -1.1 to -0.3 eV for Cr, +0.3 to +0.4 eV for Fe and +0.2 to +0.9 eV for Co (at most 0.3%), and no other element was tested. A distance between such a line and another element's has that error too, and shifts between like compounds should be surer. On the molecules by which we chose the PAW files, r²SCAN's shifts differed on average from those of all-electron PySCF, whose whole core relaxes, by 0.04 eV for Hf (2%; 3 molecules; 0.25 eV in the final-state part alone), 0.03 eV for O (2%; 8 molecules; 0.05 eV in the final-state part alone), 0.05 eV for C (1%; 10 molecules; 0.03 eV in the final-state part alone) and 0.15 eV for Al (6%; 6 molecules; 0.09 eV in the final-state part alone). In tests on a few insulators and semiconductors, a line moved by 0.03 eV on average and 0.16 at most with the holes twice as far apart, at the same coverage (21 holes, in PBEsol); by 0.03 eV on average and 0.10 at most with a thicker slab (9 holes, in PBEsol); by 0.01 eV on average and 0.08 at most with a finer k-mesh (15 holes, in PBEsol); by 0.03 eV on average and 0.13 at most with a cutoff of 600 eV and exact projectors (9 holes, in r²SCAN). Between our thin slabs of one compound, the distance of the substrate's own lines from each other varies by up to about 0.4 eV (0.7 in SrTiO₃). No shift of a surface species from a free molecule was checked against measurements, and such a one also has the error of the face's vacuum level. The lines are for this coverage, and include the field of the species in the other cells. In three PBEsol tests outside metals, a quarter of the coverage moved a line by 0.14 to 0.37 eV, or 14 to 27% of the species' change to the vacuum level. A line also depends on its structure: bonds 0.02 Å shorter moved one molecule's Hf 4f by 0.22 eV.", "substrate": {"about": "Its own lines are of a hole on one atom near the clean slab's middle, which is only 4 Å under its outermost atoms, moved by their initial-state shifts to the mean of that element's atoms there.", "binding_energy_eV": {"Al 2p3/2": {"r²SCAN": 77.52, "HSE06": 77.42, "PBEsol": 77.28}, "O 1s": {"r²SCAN": 534.24, "HSE06": 534.16, "PBEsol": 534.34}}, "standard_deviation_of_those_atoms'_levels_in_r²SCAN_eV": {"Al": 0.13, "O": 0.04}, "electronic_permittivity_in_the_slab's_middle_in_r²SCAN": 3.1, "change_of_the_vacuum_level_from_the_clean_face's_in_r²SCAN_eV": 0.44}, "lines": [{"line": "Hf 4f7/2", "atom": "Hf1", "which_is": "Hf in C12H27HfO3, bonded to 3 O, and to 3 O of the surface", "atoms_like_it_with_itself": 1, "bond_lengths_ang": {"O": [1.94, 2.0, 2.01], "surface O": [2.07, 2.24, 2.33]}, "height_over_the_clean_face's_outermost_heavy_atom_ang": 1.7, "binding_energy_eV": {"r²SCAN": 19.93, "HSE06": 19.92, "PBEsol": 19.58}, "shifts": [{"from": "free Hf(OtBu)4's Hf bonded to 4 O", "eV": {"r²SCAN": -1.15, "HSE06": -1.17, "PBEsol": -1.19}, "initial-state_part_in_r²SCAN_eV": -0.38, "final-state_part_in_r²SCAN_eV": -0.77}], "in_r²SCAN": {"bader_charge_without_and_with_the_hole_e": [2.64, 2.79], "species'_gain_of_bader_electrons_with_the_hole": 0.3, "correction_for_the_hole's_images_already_included_eV": 2.52}}, {"line": "O 1s", "atom": "O2", "which_is": "O in C12H27HfO3, bonded to C and Hf", "atoms_like_it_with_itself": 1, "bond_lengths_ang": {"C": [1.41], "Hf": [2.01]}, "hydrogen_bonds": ["accepted from O, 2.19 Å from the H"], "height_over_the_clean_face's_outermost_heavy_atom_ang": 2.4, "binding_energy_eV": {"r²SCAN": 534.36, "HSE06": 534.3, "PBEsol": 534.51}, "shifts": [{"from": "the substrate's own line", "eV": {"r²SCAN": 0.12, "HSE06": 0.15, "PBEsol": 0.17}, "initial-state_part_in_r²SCAN_eV": 0.24, "final-state_part_in_r²SCAN_eV": -0.12}, {"from": "free Hf(OtBu)4's O bonded to C and Hf", "eV": {"r²SCAN": -1.86, "HSE06": -1.9, "PBEsol": -1.84}, "initial-state_part_in_r²SCAN_eV": -1.13, "final-state_part_in_r²SCAN_eV": -0.73}], "in_r²SCAN": {"bader_charge_without_and_with_the_hole_e": [-1.25, -0.73], "species'_gain_of_bader_electrons_with_the_hole": 0.15, "correction_for_the_hole's_images_already_included_eV": 2.58}}, {"line": "O 1s", "atom": "O3", "which_is": "O in C12H27HfO3, bonded to C and Hf", "atoms_like_it_with_itself": 2, "bond_lengths_ang": {"C": [1.42], "Hf": [2.0]}, "hydrogen_bonds": ["accepted from O, 1.79 Å from the H"], "height_over_the_clean_face's_outermost_heavy_atom_ang": 2.3, "binding_energy_eV": {"r²SCAN": 534.77, "HSE06": 534.72, "PBEsol": 534.91}, "shifts": [{"from": "the substrate's own line", "eV": {"r²SCAN": 0.53, "HSE06": 0.57, "PBEsol": 0.57}, "initial-state_part_in_r²SCAN_eV": 0.63, "final-state_part_in_r²SCAN_eV": -0.1}, {"from": "free Hf(OtBu)4's O bonded to C and Hf", "eV": {"r²SCAN": -1.45, "HSE06": -1.48, "PBEsol": -1.43}, "initial-state_part_in_r²SCAN_eV": -0.73, "final-state_part_in_r²SCAN_eV": -0.72}], "in_r²SCAN": {"bader_charge_without_and_with_the_hole_e": [-1.24, -0.72], "species'_gain_of_bader_electrons_with_the_hole": 0.15, "range_of_the_like_atoms'_initial-state_shifts_from_this_one_eV": [0.0, 0.13], "correction_for_the_hole's_images_already_included_eV": 2.58}}, {"line": "C 1s", "atom": "C4", "which_is": "C in C12H27HfO3, bonded to O and 3 C", "atoms_like_it_with_itself": 3, "bond_lengths_ang": {"O": [1.42], "C": [1.52, 1.53, 1.53]}, "height_over_the_clean_face's_outermost_heavy_atom_ang": 3.4, "binding_energy_eV": {"r²SCAN": 290.51, "HSE06": 290.57, "PBEsol": 290.6}, "shifts": [{"from": "free Hf(OtBu)4's C bonded to O and 3 C", "eV": {"r²SCAN": -1.25, "HSE06": -1.28, "PBEsol": -1.25}, "initial-state_part_in_r²SCAN_eV": -0.52, "final-state_part_in_r²SCAN_eV": -0.73}], "in_r²SCAN": {"bader_charge_without_and_with_the_hole_e": [0.61, -0.51], "species'_gain_of_bader_electrons_with_the_hole": 0.11, "range_of_the_like_atoms'_initial-state_shifts_from_this_one_eV": [-0.22, 0.06], "correction_for_the_hole's_images_already_included_eV": 2.65}}, {"line": "C 1s", "atom": "C5", "which_is": "C in C12H27HfO3, bonded to 3 H and C", "atoms_like_it_with_itself": 9, "bond_lengths_ang": {"H": [1.09, 1.09, 1.09], "C": [1.53]}, "height_over_the_clean_face's_outermost_heavy_atom_ang": 3.2, "binding_energy_eV": {"r²SCAN": 288.71, "HSE06": 288.71, "PBEsol": 288.73}, "shifts": [{"from": "free Hf(OtBu)4's C bonded to 3 H and C", "eV": {"r²SCAN": -1.33, "HSE06": -1.34, "PBEsol": -1.33}, "initial-state_part_in_r²SCAN_eV": -0.51, "final-state_part_in_r²SCAN_eV": -0.82}], "in_r²SCAN": {"bader_charge_without_and_with_the_hole_e": [0.0, -1.12], "species'_gain_of_bader_electrons_with_the_hole": 0.09, "range_of_the_like_atoms'_initial-state_shifts_from_this_one_eV": [-0.18, 0.21], "correction_for_the_hole's_images_already_included_eV": 2.62}}, {"line": "O 1s", "atom": "O6", "which_is": "surface O bonded to H and 2 Al, and to Hf of the species", "atoms_like_it_with_itself": 2, "bond_lengths_ang": {"H": [0.97], "Al": [1.84, 2.12], "species Hf": [2.33]}, "hydrogen_bonds": ["donated to O, 1.93 Å from the H"], "height_over_the_clean_face's_outermost_heavy_atom_ang": 0.1, "binding_energy_eV": {"r²SCAN": 535.82, "HSE06": 535.77, "PBEsol": 535.79}, "shifts": [{"from": "the substrate's own line", "eV": {"r²SCAN": 1.58, "HSE06": 1.62, "PBEsol": 1.45}, "initial-state_part_in_r²SCAN_eV": 1.14, "final-state_part_in_r²SCAN_eV": 0.44}], "in_r²SCAN": {"bader_charge_without_and_with_the_hole_e": [-1.48, null], "range_of_the_like_atoms'_initial-state_shifts_from_this_one_eV": [0.0, 0.12], "correction_for_the_hole's_images_already_included_eV": 2.38}}, {"line": "O 1s", "atom": "O7", "which_is": "surface O bonded to 2 Al, and to Hf of the species", "atoms_like_it_with_itself": 1, "bond_lengths_ang": {"Al": [1.8, 1.89], "species Hf": [2.07]}, "hydrogen_bonds": ["accepted from O, 2.24 Å from the H"], "height_over_the_clean_face's_outermost_heavy_atom_ang": 0.0, "binding_energy_eV": {"r²SCAN": 533.55, "HSE06": 533.51, "PBEsol": 533.68}, "shifts": [{"from": "the substrate's own line", "eV": {"r²SCAN": -0.69, "HSE06": -0.65, "PBEsol": -0.66}, "initial-state_part_in_r²SCAN_eV": -0.58, "final-state_part_in_r²SCAN_eV": -0.11}], "in_r²SCAN": {"bader_charge_without_and_with_the_hole_e": [-1.53, -0.88], "correction_for_the_hole's_images_already_included_eV": 2.39}}], "agreement_of_the_functionals": {"shifts_whose_sign_they_agree_on": 9, "shifts_whose_sign_they_disagree_on": 0, "their_mean_span": "0.05 eV, or 5% of the shifts' mean size"}, "clean_face's_top_atoms'_binding_energies_in_r²SCAN_eV": ["O bonded to H and 2 Al, 0.0 Å deep: 535.89", "O bonded to 4 Al, 2.2 Å deep: 534.48"], "structure": {"about": "In Å, with z along the outward normal. The atoms with lines are numbered, and the rest of the species and the slab's nearest atoms follow.", "cell_ang": [[12.576, 0.0, 0.0], [-6.288, 10.891, 0.0], [0.0, 0.0, 23.0]], "atoms": ["Hf1 0.00 0.00 0.00", "O2 1.60 0.95 0.75", "O3 0.30 -1.86 0.67", "C4 0.74 -2.64 1.76", "C5 -3.67 0.10 1.50", "O6 -0.12 1.72 -1.56", "O7 -1.07 -0.61 -1.67", "C 0.03 -2.17 3.02", "C 0.40 -4.11 1.48", "C 2.26 -2.49 1.90", "H 0.33 -2.76 3.89", "H 0.25 -1.12 3.22", "H -1.05 -2.27 2.89", "H -0.66 -4.19 1.24", "H 0.61 -4.73 2.35", "H 1.00 -4.48 0.64", "H 2.75 -2.93 1.03", "H 2.63 -3.00 2.80", "H 2.52 -1.43 1.96", "C -2.54 1.05 1.89", "C -2.90 2.49 1.51", "C -2.26 0.96 3.38", "O -1.38 0.68 1.17", "H -4.60 0.35 2.03", "H -3.84 0.15 0.42", "H -3.40 -0.93 1.76", "H -3.06 2.54 0.43", "H -2.09 3.17 1.78", "H -3.81 2.81 2.02", "H -3.15 1.21 3.96", "H -1.94 -0.05 3.65", "H -1.46 1.66 3.66", "C 1.73 1.33 3.12", "C 2.09 1.84 1.73", "C 3.62 1.93 1.60", "C 1.46 3.22 1.52", "H 2.06 2.03 3.90", "H 0.65 1.20 3.20", "H 2.21 0.36 3.31", "H 4.04 2.59 2.36", "H 3.92 2.30 0.62", "H 4.05 0.93 1.73", "H 1.82 3.94 2.26", "H 0.37 3.14 1.62", "H 1.67 3.60 0.52", "H -0.91 2.27 -1.45", "H 0.55 -2.83 -0.81", "Al -2.62 -0.30 -2.53", "Al 0.96 2.81 -2.58", "Al -0.01 0.18 -3.01", "H -0.11 -5.14 -0.82", "H -4.52 3.03 -0.82", "H 2.55 2.12 -0.84", "H 3.46 -2.11 -0.82", "H -2.57 1.97 -1.62", "O 1.42 -0.32 -1.71", "H -1.44 -2.82 -1.67", "H -5.50 1.00 -0.83", "H -3.35 -1.72 -0.85", "H -1.95 4.22 -0.82", "O -3.16 1.22 -1.69", "O -1.57 0.67 -3.85", "H 3.66 4.50 -0.85", "O 5.01 2.78 -1.68", "H 1.26 4.95 -1.66", "H 2.22 0.25 -1.68", "O 0.51 4.34 -1.70", "O -3.76 -1.43 -1.67", "O 1.18 1.34 -3.84"]}, "run_times": ["the ground state of a slab in VASP, in PBEsol and then r²SCAN and then HSE06, with its answer to a field (196 atoms): 2,795 s on 16 vCPUs (AMD EPYC).", "a core hole of a slab in VASP, in PBEsol and then r²SCAN and then HSE06, 7 runs (196 atoms): 1,229 to 2,115 s each on 16 vCPUs (AMD EPYC, Intel Xeon)."]}